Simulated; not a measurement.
{"formula": "CrMn2GeC", "space_group": "I4/mcm", "property": "magnetic ground state among collinear orders", "method": {"name": "r²SCAN", "program": "dft", "known_error": "On metals of V to Ni other than oxides and halides in our tests, it told rightly whether a magnet has a net moment or is an antiferromagnet in 82 of 96, made strong magnets' net moments 14% too large on average, and gave moments to 13 of 22 that have no magnetic order. Its competing phases and elements may have used any of our builds. Put on one zero, their energies agreed within 0.13 meV per atom in nine of ten, but about one magnetic run in fifty ended in another state."}, "notes": ["The moments are spins alone, and a site's is that within a sphere whose radius is about 0.4 of its atom's shortest bond.", "r²SCAN puts the magnetic metals Cr, Fe and Co too low in energy beside many of their compounds, so one that has been made can seem unstable, most of all where that element is among its competing phases.", "Plain r²SCAN's moments in the antiferromagnetic metals that we tested were about right where the measured ones are large, but 1 to 2 μB too high where those are about 2 μB or less. Plain r²SCAN also gives moments, small or large, to many metals that have no magnetic order."], "caution": "Some of these results are doubtful; see the notes after them.", "values": {"magnetic_order": "antiferromagnetic", "kind_of_order_is_decided_in_this_method": true, "net_moment_μB_per_formula_unit": 0.0, "site_moments_μB": {"Cr": [2.39, -2.39], "Mn": [2.32, -2.32], "Ge": [0.06, -0.06], "C": [0.18, -0.18]}, "list_of_orders": [{"order": "the ground state's order (spins opposed in none of the Mn–Mn pairs at 2.72 Å, half of the Cr–Mn pairs at 2.86 Å, none of the Cr–Cr pairs at 3.74 Å and all at 4.20 Å)", "energy_meV_per_magnetic_atom": -34}, {"order": "Cr opposed to Mn (spins opposed in none of the Mn–Mn pairs at 2.72 Å, all of the Cr–Mn pairs at 2.86 Å, none of the Cr–Cr pairs at 3.74 Å and none at 4.20 Å)", "energy_meV_per_magnetic_atom": -27}, {"order": "spins opposed in none of the Mn–Mn pairs at 2.72 Å, half of the Cr–Mn pairs at 2.86 Å, all of the Cr–Cr pairs at 3.74 Å and none at 4.20 Å", "energy_meV_per_magnetic_atom": -15.6}, {"order": "parallel spins", "energy_meV_per_magnetic_atom": 0}, {"order": "spins opposed in all of the Mn–Mn pairs at 2.72 Å, 1/4 of the Cr–Mn pairs at 2.86 Å, half of the Cr–Cr pairs at 3.74 Å and none at 4.20 Å", "energy_meV_per_magnetic_atom": 13.1}]}, "structure": {"cell": {"a": 5.322, "c": 8.374}, "sites": [["Cr", "4a", 0, 0, 0.25], ["Mn", "8h", 0.1808, 0.6808, 0], ["Ge", "4b", 0, 0.5, 0.25], ["C", "4c", 0, 0, 0]], "relaxed_in": "r²SCAN", "starting_structure": "a calculated one, made by putting other elements into a structure from the Materials Project or the Crystallography Open Database and relaxing it with the learned potential PET-OMat"}, "ground_state": {"method": "r²SCAN", "program": "dft", "energy_above_hull_meV_per_atom": 60}, "notes_on_the_results": {"notes": ["By their coarse meshes of k-points, the list's energies can be several meV off.", "Spins are parallel out to 2.76 Å, and opposed in half of the Cr–Mn pairs at 2.86 Å and in none of the Cr–Cr pairs at 3.76 Å. The spins form (001) layers 2.1 Å apart, two up and two down.", "This is the lowest state found from 23 collinear starts. The list's distances and energies, per Cr or Mn atom, are from rougher runs with fewer k-points, on the structure relaxed from parallel spins. With the two compared states relaxed and with the full k-points, this state lies 49 meV per Cr or Mn atom below parallel spins. The list leaves out further states, from +2.4 up.", "In its magnetic order, a distortion shifts atoms by up to 0.07 Å, which is averaged out in the structure that is given."]}}